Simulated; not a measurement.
{"film": "amorphous InGaZnO₄ (cooled at 270 K/ps)", "defect": "one added H", "method": "Plane-wave PAW DFT in VASP 6.6.1, with the potentials In_d, Ga_d_GW, Zn, O and H, at 450 eV, in a periodic amorphous cell of about 72 metal atoms, made self-consistent at the one k-point (¼, ¼, ¼). Each run begins with a rough one in PBEsol, which in a charged cell gives a BRMIX warning, as it starts from neutral atoms. Every run is a single point at a structure that r²SCAN relaxed in our DFT code, in a cell that a learned potential had quenched. A defect's structure is a minimum from a search about one site. It needn't be the lowest there, nor its charge the stable one. The cell has one defect for about 100 O, and a uniform background cancels any charge. Its O are matched to the perfect film's by the least movement, which also names any vacant site, and a distance from the defect is from the nearest of that site and its H. r²SCAN and LAK are meta-GGAs, and HSE06 is a screened hybrid. A quadrupole coupling, as NMR sees it, is C_Q = eQV_zz/h, where V_zz is the largest principal value in size of the electric field gradient at the nucleus, with the atoms at rest and no spin. η is that tensor's asymmetry, from 0 to 1, and near 1 the sign of C_Q means little. Q is 2.85783 for ²H, −25.58 for ¹⁷O, 772 for ¹¹⁵In, 107 for ⁷¹Ga and 122 for ⁶⁷Zn, in mb (Pyykkö, Mol. Phys. 116, 1328, 2018), the last good to 8%. The cores are frozen, so their polarisation is left out. The atoms described are any H, any hydroxyl's O, the nearest metal to any H on metal and, where electrons are trapped, the nearby metal or pair of metals whose spheres gain most s electrons in r²SCAN. Beside an H, those must also match the metals that hold the electrons in our DFT code. If that leaves no O or no metal, the most changed one is added, which is that within 4 Å whose 1s level the defect moves most, up or down. In, Ga and Zn count as bonded to O within 2.65, 2.35 and 2.5 Å, and to H within 2.45, 2.2 and 2.25, and H to O within 1.3.", "film's_making": "The film is modelled by 8 cubic, periodic and stoichiometric cells of 168 atoms, with no surface and no hydrogen of their own. A learned potential cooled each from a melt, at 270 K/ps from 1,900 to 700 K, at no pressure. r²SCAN relaxed the cells to zero pressure, though a cube keeps a shear stress of about 1 GPa, and aged them: it put a vacancy (neutral, and +2) or a proton at each O, or a hydride beside each metal atom, relaxed, undid that and relaxed again, and kept any form that was over 0.04 eV lower with no O–O or metal–metal bond. A wider search can still find lower ones. A sputtered or ALD film isn't made so, and its structure may differ.", "known_errors": "Against PySCF's r²SCAN with all electrons in 11 small molecules, the gradients at In, Ga and Zn were on average 10 to 12% too small with the usual potentials, and 2 to 4% with semicore ones, which free the next s and p shells. With either they were about 4% too small at O, and 3% too large at H. In four cells of amorphous InGaZnO₄, semicore potentials raised In's by 10%, Ga's by 9% and Zn's by 4%. No value here is corrected for that. In five defects' cells with the usual potentials, a cutoff of 600 eV or four k-points moved an element's in r²SCAN by under 1% on average. No larger cell was tried, and no second code has repeated a film.", "lab_check": "Against seven measured couplings of Zn, Ga and O in crystalline oxides and hydroxides, r²SCAN's median miss was 20%, which misses our bar of 15%, LAK's 20% and HSE06's 18%. r²SCAN's were 20 to 26% too small at three Ga, 43% at the one Zn, and up to 17% too large at three O. With semicore potentials, which we tried afterwards, its median miss was 18%. We found none at In or H, or in a film.", "series": "Quadrupole couplings: added H atoms in amorphous InGaZnO₄ (cooled at 270 K/ps)", "cell": {"name": "cell 2, site 153", "atoms_with_no_defect": "In24 Ga24 Zn24 O96", "side_Å": 13.05, "film's_density_g/cm³": 5.75}, "charge": "−1", "hydrogen_is": "a hydroxyl", "atoms_within_4_Å_of_the_defect_or_described_below,_by_their_numbers_in_this_cell,_xyz_in_Å": "H 168: 0.00 0.00 0.00; O 73: -0.87 0.18 -0.45; O 154: 1.30 -0.55 0.80; Zn 65: -0.91 1.91 -1.42; Ga 36: 0.36 -1.62 1.98; Zn 57: -1.41 -1.29 -1.74; Ga 24: 2.16 0.98 1.43; In 23: -2.64 0.01 1.02; In 6: 1.54 -2.31 -0.72; O 158: -1.32 -0.93 2.39; O 101: 0.18 -3.02 0.83; O 162: 0.01 1.12 -2.96; O 103: 1.06 2.31 1.93; O 147: 0.22 -2.12 -2.38; Zn 54: -0.72 2.79 1.48; Zn 70: 1.06 -0.48 -3.14; O 78: 3.27 1.14 0.00; O 161: 2.66 -0.93 -2.11; O 129: -2.36 1.97 1.75; O 153: -0.50 3.53 -0.43; O 139: -2.79 1.95 -2.10; Zn 56: -3.31 -2.41 -0.32", "about_this_form": ["In r²SCAN this form's highest filled level lies over the conduction edge or within 0.3 eV of it, so in a larger cell the band may take its electrons.", "Its H is bonded as at charge +1, and metals nearby trap the two further electrons. Except in Ga-rich films with no In, such forms nearly always lie over their site's form at +1 in HSE06, even with the Fermi level at the conduction edge."], "nuclei": [{"nucleus": "²H of atom 168", "is": "a hydroxyl's H", "neighbours_(and_how_many_O_each_metal_has)": "nearest O at 1.000 and 1.62 Å; its O has Zn at 1.98 Å (4 O), Zn at 2.03 Å (4 O), In at 2.31 Å (4 O)", "C_Q_MHz": {"r²SCAN": 0.19, "LAK": 0.188, "HSE06": 0.191}, "η": {"r²SCAN": 0.04, "LAK": 0.05, "HSE06": 0.05}}, {"nucleus": "¹⁷O of atom 73", "is": "a hydroxyl's O", "neighbours_(and_how_many_O_each_metal_has)": "Zn at 1.98 Å (4 O), Zn at 2.03 Å (4 O), In at 2.31 Å (4 O); H at 1.000 Å", "from_the_defect_Å": 1.0, "in_the_perfect_film": "Zn at 1.94 Å (5 O), Zn at 1.99 Å (4 O), In at 2.11 Å (6 O), In at 2.59 Å (6 O)", "moved_from_there_Å": 1.15, "in_the_perfect_film_in_r²SCAN": {"C_Q_MHz": 4.35, "η": 0.39}, "C_Q_MHz": {"r²SCAN": -3.94, "LAK": -4.25, "HSE06": -4.04}, "η": {"r²SCAN": 0.8, "LAK": 0.74, "HSE06": 0.83}}, {"nucleus": "¹¹⁵In of atom 23", "is": "a metal with a share of the trapped electrons", "neighbours": "O at 2.10, 2.13, 2.31 and 2.34 Å; nearest metal Zn at 2.85 Å", "from_the_defect_Å": 2.83, "in_the_perfect_film": "O at 2.08, 2.11, 2.16, 2.25, 2.30 and 2.35 Å; nearest metal Zn at 2.98 Å", "moved_from_there_Å": 0.89, "s_electrons_gained_in_r²SCAN": 0.16, "in_the_perfect_film_in_r²SCAN": {"C_Q_MHz": 115, "η": 0.87}, "C_Q_MHz": {"r²SCAN": -250, "LAK": -263, "HSE06": -281}, "η": {"r²SCAN": 0.38, "LAK": 0.38, "HSE06": 0.35}}, {"nucleus": "⁶⁷Zn of atom 56", "is": "a metal with a share of the trapped electrons", "neighbours": "O at 1.93, 1.95 and 2.01 Å; nearest metal Zn at 2.62 Å", "from_the_defect_Å": 4.1, "in_the_perfect_film": "O at 1.89, 1.92, 2.03 and 2.14 Å; nearest metal Zn at 2.71 Å", "moved_from_there_Å": 1.11, "s_electrons_gained_in_r²SCAN": 0.05, "in_the_perfect_film_in_r²SCAN": {"C_Q_MHz": 25.8, "η": 0.44}, "C_Q_MHz": {"r²SCAN": 21.1, "LAK": 20.4, "HSE06": 20.4}, "η": {"r²SCAN": 0.27, "LAK": 0.26, "HSE06": 0.26}}], "other_atoms_within_4_Å": {"columns": "the atom (and its neighbours), its distance from the defect in Å, C_Q in MHz in the perfect film in r²SCAN, the same here in r²SCAN, LAK and HSE06, and η here in r²SCAN", "rows": ["O 154 (InGa2) 1.62 4.62 3.64 3.43 3.85 0.59", "Zn 65 (4 O) 2.55 13.0 -14.5 -14.7 -14.9 0.26", "Ga 36 (4 O) 2.58 -17.5 -18.9 -18.9 -19.7 0.44", "Zn 57 (4 O, was 5 O) 2.58 -21.7 19.6 19.7 19.8 0.24", "Ga 24 (4 O) 2.77 -21.2 -20.0 -19.9 -20.8 0.27", "In 6 (6 O) 2.86 -192 -165 -164 -172 0.95", "O 158 (In2Ga) 2.89 3.93 3.75 3.35 4.01 0.23", "O 101 (InGaZn, was InGaZn2) 3.13 2.94 4.39 4.06 4.64 0.46", "O 162 (Zn4) 3.16 -2.81 -2.58 -2.43 -2.67 0.70", "O 103 (InGaZn) 3.19 4.76 4.61 4.16 4.86 0.82", "O 147 (In2Zn2) 3.20 -2.43 -2.09 -2.01 2.16 0.93", "Zn 54 (4 O) 3.24 -38.1 -28.4 -28.6 -30.1 0.61", "Zn 70 (4 O) 3.35 14.6 19.2 19.5 19.5 0.71", "O 78 (InGaZn) 3.46 5.30 5.18 4.83 5.37 0.41", "O 161 (In2Zn2) 3.52 2.48 2.08 2.00 2.08 0.51", "O 129 (InZn2) 3.54 3.12 5.07 4.60 5.29 0.65", "O 153 (InGaZn2) 3.59 3.88 3.83 3.61 4.00 0.19", "O 139 (InGaZn2) 4.00 2.87 2.54 2.36 2.72 0.54"]}, "run_times": ["r²SCAN ground state, with core levels and field gradients, in VASP, 2 runs (168 to 169 atoms): 799 to 808 s each on 16 vCPUs (AMD EPYC).", "LAK ground state, with core levels and field gradients, in VASP (169 atoms): 618 s on 16 vCPUs (Intel Xeon).", "HSE06 ground state, with core levels and field gradients, in VASP (169 atoms): 3,680 s on 16 vCPUs (AMD EPYC)."]}